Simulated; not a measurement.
{"formula": "CrFe4Co", "space_group": "P4/mmm", "property": "magnetic ground state among collinear orders", "method": {"name": "r²SCAN", "program": "dft", "known_error": "On metals of V to Ni other than oxides and halides in our tests, it told rightly whether a magnet has a net moment or is an antiferromagnet in 82 of 96, made strong magnets' net moments 14% too large on average, and gave moments to 13 of 22 that have no magnetic order. Its competing phases and elements may have used any of our builds. Put on one zero, their energies agreed within 0.13 meV per atom in nine of ten, but about one magnetic run in fifty ended in another state."}, "notes": ["The moments are spins alone, and a site's is that within a sphere whose radius is about 0.4 of its atom's shortest bond.", "A label such as Fe1 counts that element's sites, in the structure's order.", "The polarisation is averaged over about 0.1 eV.", "Moments that are too large can reverse the polarisation's sign, as they do in iron.", "r²SCAN puts the magnetic metals Cr, Fe and Co too low in energy beside many of their compounds, so one that has been made can seem unstable, most of all where that element is among its competing phases.", "In our tests r²SCAN made most magnetic metals' net moments too large, a few by over half. A weak moment can be several times too large, and even a large one may not be real."], "caution": "Some of these results are doubtful; see the notes after them.", "values": {"magnetic_order": "ferrimagnetic", "kind_of_order_is_decided_in_this_method": true, "net_moment_μB_per_formula_unit": 11.47, "magnetisation_T": 1.91, "site_moments_μB": {"Cr": -1.15, "Fe1": 2.94, "Fe2": 2.75, "Co": 1.96}, "spin_polarisation_at_fermi_level_percent": 6, "list_of_orders": [{"order": "the ground state's order (spins opposed in none of the Co–Fe1 pairs at 2.45 Å, all of the Cr–Fe2 pairs at 2.48 Å and all of the Co–Cr pairs at 4.77 Å)", "energy_meV_per_magnetic_atom": 0}, {"order": "spins opposed in none of the Co–Fe1 pairs at 2.45 Å, half of the Cr–Fe2 pairs at 2.48 Å and all of the Co–Cr pairs at 4.77 Å (2.0 μB on Cr)", "energy_meV_per_magnetic_atom": 149}, {"order": "spins opposed in half of the Co–Fe1 pairs at 2.45 Å, half of the Cr–Fe2 pairs at 2.48 Å and none of the Co–Cr pairs at 4.77 Å (1.3 μB on Co)", "energy_meV_per_magnetic_atom": 164}]}, "structure": {"cell": {"a": 2.843, "c": 8.655}, "sites": [["Cr", "1a", 0, 0, 0], ["Fe", "2g", 0, 0, 0.3378], ["Fe", "2h", 0.5, 0.5, 0.1679], ["Co", "1d", 0.5, 0.5, 0.5]], "relaxed_in": "r²SCAN", "starting_structure": "a calculated one from the Alexandria database"}, "ground_state": {"method": "r²SCAN", "program": "dft", "energy_above_hull_meV_per_atom": 114}, "notes_on_the_results": {"notes": ["By their coarse meshes of k-points, the list's energies can be several meV off.", "Spins are parallel out to 2.45 Å, and opposed in all of the Cr–Fe2 pairs at 2.48 Å and in none of the Fe1–Fe2 pairs at 2.49 Å.", "This is the lowest state found from 45 collinear starts. The list's distances and energies, per Cr or Fe or Co atom, are from rougher runs with fewer k-points, on the structure relaxed from parallel spins. Some spins of a parallel start turned over by themselves, so there is no relaxed parallel state to compare with. The list leaves out further states, from +164 up."]}}